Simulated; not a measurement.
{"formula": "Ca2GaRhO5", "space_group": "Cmc2_1", "property": "orbital make-up of the electronic states", "method": {"name": "r²SCAN, with Löwdin's projections of the states", "program": "our DFT code", "known_error": "In our tests on 61 crystals, our DFT code and VASP agreed within 0.05 eV on a centre and 1 point on a share nine times in ten, but another choice of orbitals often changes a share by 10 to 60% of itself, and typically moves a centre by 0.1 eV, or by 0.3 for an early metal's d and 0.7 for a metal's p."}, "notes": ["Our DFT code projects the states on free atoms' orbitals, made orthogonal by Löwdin's method, and our own script averages over energy, so counts and shares are approximate.", "A shell's centre is the mean energy of the middle 80% of its filled states, over all its element's atoms, and its marks are the means around their 10% and 90% points. Its count includes its share of the bonds, so a formally empty shell has one too.", "What a shell has below the lowest energy that is counted, as in the 2s bands of N, O and F, is left out, so its count can be short.", "Energies are from the valence-band top, and states are counted down to −12 eV, or −17 for Ga 4s. A shell may have gaps between its marks, so its centre is a mean and needn't be a level. Weight in a distant band can pull a mark far out, and the centre too.", "The shares of the highest filled and the lowest empty state are means over any states that are degenerate with them. Those within 0.3 eV can differ, since a flatter band nearby can outweigh that state.", "The rest of the states lies in shells that aren't named, such as most elements' outer s, or in no orbital, as between the atoms. Most metals' empty p shells aren't projected on, so their neighbours' counts and shares take in part of that weight.", "The empty d shell of Ca is projected on for the shares, and not for the counts.", "The d shell of Ca is wide enough to take in part of the neighbours' states, so its weight in the filled states can be too high.", "The remaining notes are on the crystal's structure and ground state.", "In our tests on compounds of Rh, Ir, Pd, Pt or Au with oxygen or a halogen, the gap in r²SCAN was typically 30 to 50% narrower than HSE06's, which may itself be too wide."], "values": {"filled_shells": {"Ga 4s": {"electrons_per_atom": 0.5, "centre_eV": -6.91, "lower_mark_eV": -8.0, "upper_mark_eV": -3.5}, "Ga 4p": {"electrons_per_atom": 0.7, "centre_eV": -5.03, "lower_mark_eV": -6.4, "upper_mark_eV": -2.9}, "Rh 4d": {"electrons_per_atom": 7.4, "centre_eV": -2.26, "lower_mark_eV": -5.7, "upper_mark_eV": -0.2}, "O 2p": {"electrons_per_atom": 5.1, "centre_eV": -3.57, "lower_mark_eV": -6.0, "upper_mark_eV": -1.6}}, "shares_within_0.3_eV_of_the_valence_band_top_percent": {"Rh 4d": 60, "O 2p": 36, "Ca 3d": 1, "Ga 4s": 1, "the rest": 2}, "shares_within_0.3_eV_of_the_conduction_band_bottom_percent": {"Rh 4d": 58, "O 2p": 24, "Ca 3d": 4, "Ga 4p": 2, "Ga 4s": 1, "the rest": 11}, "shares_of_the_highest_filled_state_percent": {"Rh 4d": 57, "O 2p": 38, "Ga 4s": 2, "Ca 3d": 1, "the rest": 2}, "shares_of_the_lowest_empty_state_percent": {"Rh 4d": 54, "O 2p": 18, "Ga 4s": 7, "Ga 4p": 4, "Ca 3d": 4, "the rest": 13}}, "structure": {"cell": {"a": 3.219, "b": 12.875, "c": 10.188}, "sites": [["Ca", "4a", 0, 0.0976, 0], ["Ca", "4a", 0, 0.1455, 0.3691], ["Ga", "4a", 0, 0.466, 0.2206], ["Rh", "4a", 0, 0.2193, 0.642], ["O", "4a", 0, 0.0616, 0.6294], ["O", "4a", 0, 0.2726, 0.011], ["O", "4a", 0, 0.3085, 0.2651], ["O", "4a", 0, 0.3823, 0.6697], ["O", "4a", 0, 0.4961, 0.8931]], "relaxed_in": "r²SCAN", "starting_structure": "a calculated one from the Alexandria database"}, "ground_state": {"method": "r²SCAN", "program": "our DFT code", "energy_above_hull_meV_per_atom": 28, "magnetic_order": "none"}, "run_times": {"this_property": ["Our DFT code, r²SCAN single point with density of states, 2 runs (18 atoms, 192 k-points, 1,944-point k-mesh for the density of states): 85 to 90 s each on 16 vCPUs (AMD EPYC).", "Of these, the runs added for the analysis of the shells (methods run: r²SCAN) used 23 vCPU-minutes.", "Of these, the runs added for the analysis of the band edges (methods run: r²SCAN) used 24 vCPU-minutes.", "A calculation may also rest on runs that weren't added for it."]}}